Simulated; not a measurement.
{"formula": "Ba3Ag2As4", "space_group": "C2/m", "property": "band gap", "method": {"name": "HSE06, without phonons or spin–orbit coupling", "program": "dft", "known_error": "In our tests HSE06 closed several narrow gaps, of up to 0.3 eV, and an optical one of 0.75 eV. A zero can also be false where the real crystal has a lower symmetry."}, "structure": {"cell": {"a": 12.205, "b": 4.538, "c": 9.281, "beta": 102.54}, "sites": [["Ba", "2a", 0, 0, 0], ["Ba", "4i", 0.357, 0, 0.3414], ["Ag", "4i", 0.3663, 0, 0.7265], ["As", "4i", 0.0805, 0, 0.3684], ["As", "4i", 0.2852, 0, 0.963]], "relaxed_in": "r²SCAN+rVV10", "starting_structure": "a calculated one from the Alexandria database"}, "values": {"band_gap_eV": 0.0}, "ground_state": {"method": "r²SCAN+rVV10", "program": "dft", "energy_above_hull_meV_per_atom": 51, "band_gap_eV": 0.0, "magnetic_order": "none"}, "notes_on_the_results": {"notes": ["The valence and conduction bands overlap, by at least 0.25 eV."]}, "run_times": {"this_property": ["HSE06 single point with band energies (9 atoms, 60 k-points, bands at 9 k-points): 27 s on 16 vCPUs (AMD EPYC)."]}}